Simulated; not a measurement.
{"formula": "BiVO4", "space_group": "I4_1/amd", "property": "electronic permittivity and Born charges", "method": {"name": "HSE06 perturbation theory, with the ions held, on the structure from r²SCAN", "program": "dft", "known_error": "In our tests of HSE06 on 19 crystals without moments, the electronic permittivity was typically 2% from the measured one, and at worst 35% too low."}, "notes": ["The indices and the reflectance, at normal incidence, hold well below the gap and above the vibrations, and the polarisability is by Clausius and Mossotti's relation. A single permittivity is a mean over directions, and the single index and the reflectance follow from the mean electronic permittivity. The principal indices are listed lowest first, and the birefringence is their spread.", "Tensors have x along a and y in the plane of a and b, and a Born tensor is that of the atom at its site's listed position, with a row for each direction of the field.", "The structure's stability wasn't tested in HSE06.", "The values leave out spin–orbit coupling.", "The remaining notes are on the crystal's structure and ground state.", "With spin–orbit coupling a gap in r²SCAN is usually too narrow, so it needn't be nearer the real one than the gap without."], "values": {"electronic_permittivity": 5.02, "refractive_index": 2.24, "principal_refractive_indices": [2.137, 2.137, 2.434], "birefringence": 0.297, "reflectance_below_the_gap": 0.147, "electronic_polarisability_Å3_per_formula_unit": 11.7, "electronic_permittivity_tensor": [[4.57, 0, 0], [0, 4.57, 0], [0, 0, 5.93]], "born_charges_e": [{"site": "Bi", "mean": 5.72, "tensor": [[5.42, 0, 0], [0, 5.42, 0], [0, 0, 6.33]]}, {"site": "V", "mean": 4.34, "tensor": [[3.62, 0, 0], [0, 3.62, 0], [0, 0, 5.77]]}, {"site": "O", "mean": -2.51, "tensor": [[-0.64, 0, 0], [0, -3.88, -1.21], [0, -1.78, -3.02]]}]}, "measured": ["Measured on BiVO4 (phase not stated): refractive index 2.45 (at 670 nm, mean index).", "Measured on BiVO4 (phase not stated): refractive index 2.45 (single crystal, at 670 nm, mean refractive index)."], "structure": {"origin_choice": 2, "cell": {"a": 7.303, "c": 6.441}, "sites": [["Bi", "4a", 0, 0.75, 0.125], ["V", "4b", 0, 0.25, 0.375], ["O", "16h", 0, 0.069, 0.2059]], "relaxed_in": "r²SCAN", "starting_structure": "a measured one from the Crystallography Open Database"}, "ground_state": {"method": "r²SCAN", "program": "dft", "energy_above_hull_meV_per_atom": 0, "magnetic_order": "none"}, "notes_on_the_results": {"notes": ["The remaining notes are on the crystal's structure and ground state.", "Without spin–orbit coupling, a wide gap in r²SCAN of an oxide of Bi is typically within about 10% of the measured edge of absorption."]}, "run_times": {"this_property": ["HSE06 single point (12 atoms, 3×3×3 k-mesh): 12 s on 16 vCPUs (AMD EPYC).", "HSE06 DFPT permittivity and Born charges with their ground state (12 atoms, 3×3×3 k-mesh, 4×4×4 k-mesh for the field's response in a reduced basis, 2×2×2 k-mesh for the exact exchange in that response): 12 min on 16 vCPUs (AMD EPYC).", "Together these used 3.2 vCPU-hours."]}}